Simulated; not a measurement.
{"formula": "WPd2Au", "space_group": "R-3m", "property": "relaxed structure and formation energy", "method": {"name": "r²SCAN", "program": "dft", "known_error": "On alloys and other crystals with few anions or none in our tests, it missed measured formation enthalpies by 0.05 eV per atom and volumes by 1.5% on average. Its competing phases and elements may have used any of our builds. Put on one zero, their energies agreed within 0.13 meV per atom in nine of ten, but about one magnetic run in fifty ended in another state."}, "notes": ["A learned potential took the relaxation's first steps, and DFT finished it. No distortion of lower symmetry was looked for, except any that an order of spins or orbitals brings, so the crystal may be unstable against one.", "The values with spin–orbit coupling rest on a further run, with no atom moved. All the others leave it out.", "The hull is built from a list of measured and predicted phases of these elements, in the same method. Most of those were relaxed by a learned potential and then loosely by DFT, which in a few left the potential's cell as it was.", "In our tests the cohesive energies of 22 transition metals missed by 0.4 eV per atom on average, and a compound carries its elements' errors in proportion.", "The states at the Fermi level are averaged over about 0.1 eV.", "The formation energy is relative to bcc W, fcc Pd (ferromagnetic in r²SCAN, unlike the real metal; the moments lower that metal by about 10 meV per Pd atom) and fcc Au.", "Our list of phases has no other structure of this formula, so none was compared."], "structure": {"cell": {"a": 2.805, "c": 27.687}, "sites": [["W", "3a", 0, 0, 0], ["Pd", "6c", 0, 0, 0.2539], ["Au", "3b", 0, 0, 0.5]], "relaxed_in": "r²SCAN", "before_relaxation": {"source": "a calculated one from the Alexandria database", "space_group": "R-3m", "cell": {"a": 2.834, "c": 27.874}, "sites": [["W", "3a", 0, 0, 0], ["Pd", "6c", 0, 0, 0.2541], ["Au", "3b", 0, 0, 0.5]]}}, "values": {"formation_energy_eV_per_atom": 0.002, "energy_above_hull_meV_per_atom": 88, "cohesive_energy_eV_per_atom": 4.9, "band_gap_eV": 0.0, "states_at_fermi_level_per_eV_per_atom": 0.9, "unenhanced_sommerfeld_coefficient_mJ_per_K2_per_mol_of_atoms": 2.12, "density_g_per_cm3": 15.67, "volume_Å3_per_atom": 15.73, "magnetic_order": "none", "formation_energy_with_spin_orbit_eV_per_atom": 0.002, "band_gap_with_spin_orbit_eV": 0.0, "states_at_fermi_level_with_spin_orbit_per_eV_per_atom": 0.86, "dimensions_of_bonding": 3, "is_polar": false, "nearest_neighbours_Å": {"W–Pd": 2.73, "Au–Au": 2.81}, "neighbours": {"W": "6 Pd at 2.73 Å and 6 W at 2.81 Å [cuboctahedron]", "Pd": "3 W at 2.73 Å, 6 Pd at 2.81 Å and 3 Au at 2.91 Å [cuboctahedron]", "Au": "6 Au at 2.81 Å and 6 Pd at 2.91 Å [cuboctahedron]"}, "lowest_mixture_of_other_formulas": [{"formula": "PdAu", "space_group": "I4_1/amd", "share_of_atoms": 0.5, "formation_energy_eV_per_atom": -0.111, "structure_is_from": "our own calculations"}, {"formula": "WPd8", "space_group": "I4/mmm", "share_of_atoms": 0.281, "formation_energy_eV_per_atom": -0.107, "structure_is_from": "Alexandria"}, {"formula": "W", "share_of_atoms": 0.219}], "energy_above_that_mixture_meV_per_atom": 88}, "notes_on_the_results": {"notes": ["No lower state came from starting with parallel or opposed spins."]}, "run_times": {"relaxation_and_ground_state": ["The learned potential PET-MAD, first guess at the structure, which DFT may not use (4 atoms): 10 s on 4 vCPUs (AMD EPYC).", "r²SCAN single point, 11 runs: from 3 s (4 atoms, 675 k-points, light settings) to 27 s (8 atoms, 361 k-points, spin-polarised, light settings) on 4 vCPUs, summing to 93 s.", "r²SCAN single point, 4 runs (8 atoms, 392 k-points, spin-polarised, light settings): 7 to 16 s each on 16 vCPUs, summing to 50 s.", "r²SCAN relaxation (4 atoms, 675 k-points, 6 steps): 8 s on 4 vCPUs (AMD EPYC).", "r²SCAN relaxation (4 atoms, 3,456 k-points, 4 steps): 15 s on 16 vCPUs (Intel Xeon).", "r²SCAN single point with band energies (4 atoms, 784 k-points, bands at 338 k-points): 20 s on 4 vCPUs (Intel Xeon).", "r²SCAN single point with density of states (4 atoms, 2,000 k-points): 8 s on 4 vCPUs (AMD EPYC).", "r²SCAN+SOC single point with density of states (4 atoms, 2,000 k-points): 8 s on 16 vCPUs (AMD EPYC).", "Together these used 29 vCPU-minutes."]}}